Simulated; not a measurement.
{"formula": "Pd6Zn", "space_group": "R-3m", "property": "magnetic ground state among collinear orders", "method": {"name": "r²SCAN", "program": "dft", "known_error": "On metals with no moment on V to Ni or in an f shell in our tests, it told rightly whether a magnet has a net moment or is an antiferromagnet in 4 of 7, gave moments to 7 of 18 that have no magnetic order, and made weak magnets' moments several times too large. Its competing phases and elements may have used any of our builds. Put on one zero, their energies agreed within 0.13 meV per atom in nine of ten, but about one magnetic run in fifty ended in another state."}, "values": {"magnetic_order": "none", "kind_of_order_is_decided_in_this_method": true, "net_moment_μB_per_formula_unit": 0.0}, "structure": {"cell": {"a": 4.374, "c": 18.78}, "sites": [["Pd", "6c", 0, 0, 0.1402], ["Pd", "6c", 0, 0, 0.2879], ["Pd", "6c", 0, 0, 0.4295], ["Zn", "3a", 0, 0, 0]], "relaxed_in": "r²SCAN", "starting_structure": "a calculated one from the Alexandria database"}, "ground_state": {"method": "r²SCAN", "program": "dft", "energy_above_hull_meV_per_atom": 70}, "notes_on_the_results": {"notes": ["No lower state came from starting with parallel or opposed spins."]}}